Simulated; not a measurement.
{"material": "amorphous Sn₅₄Zn₃₁Zr₈In₇ oxide", "nominal_atomic_percent": {"In": 2.64, "O": 62.34, "Sn": 20.34, "Zn": 11.68, "Zr": 3.01}, "how_its_cells_were_made": "The learned potential PET-MAD-S 1.6 cooled 6 melts of about 100 atoms (starting temperature 3100 to 3500 K) at 69 to 78 K/ps, with its pressure corrected to DFT's, to 45% of their starting temperature, and then to 300 K in a few ps. VASP, in r²SCAN+rVV10 without spin, then relaxed each glass's atoms and volume at 0 K. Springs kept the hot anions from pairing. So fast a quench leaves more disorder than a real glass has, and the composition may really crystallise or unmix.", "cell": "Number 4 of 6. One cell's values scatter about the glass's.", "atoms_in_the_cell": {"In": 2, "O": 63, "Sn": 21, "Zn": 12, "Zr": 3}, "structure": {"method": "A learned potential's quench, last relaxed in r²SCAN+rVV10 by our DFT code.", "cubic_cell_side_angstrom": 10.868, "positions_angstrom": {"In": [[0.89, 8.09, 1.8], [10.78, 3.66, 1.39]], "O": [[1.96, 7.51, 6.65], [0.61, 2.6, 8.77], [3.4, 6.69, 8.77], [9.12, 6.41, 8.32], [0.12, 8.3, 9.21], [8.88, 7.19, 10.75], [3.59, 3.01, 2.75], [8.23, 9.15, 4.16], [5.39, 10.52, 3.93], [4.05, 9.76, 7.07], [1.13, 10.5, 7.82], [3.91, 1.4, 5.4], [1.95, 3.43, 0.6], [9.06, 0.5, 6.44], [1.68, 5.09, 5.42], [9.96, 0.23, 9.29], [6.1, 7.08, 7.8], [6.25, 7.26, 10.8], [3.21, 4.01, 8.35], [9.33, 3.9, 3.05], [2.16, 10.2, 4.93], [7.05, 3.48, 1.06], [7.46, 2.02, 4.89], [9.89, 4.56, 10.58], [8.73, 2.85, 8.19], [9.87, 8.53, 6.23], [5.35, 10.08, 9.69], [10.2, 3.42, 6.06], [6.59, 9.6, 6.21], [10.21, 0.04, 3.49], [1.02, 7.82, 3.89], [4.33, 2.35, 10.54], [8.07, 9.86, 0.87], [9.65, 7.65, 2.42], [1.96, 0.9, 10.66], [0.75, 2.63, 3.36], [3.63, 5.95, 3.3], [3.97, 5.94, 6.1], [4.1, 5.44, 0.62], [0.11, 9.88, 0.91], [7.82, 1.04, 2.57], [2.23, 0.39, 2.62], [7.77, 4.77, 6.56], [1.19, 6.56, 0.38], [3.47, 1.27, 8.34], [0.52, 5.47, 8.17], [4.58, 0.1, 1.46], [6.23, 8.6, 2.42], [9.92, 5.95, 5.1], [1.1, 1.5, 6.06], [2.97, 8.66, 1.8], [7.09, 4.83, 9.68], [7.19, 1.4, 10.05], [9.65, 2.0, 0.69], [5.93, 3.97, 3.7], [6.51, 6.72, 4.86], [7.06, 5.98, 2.09], [6.27, 1.22, 7.48], [5.48, 3.69, 6.47], [2.58, 9.02, 9.94], [7.72, 9.02, 8.67], [0.93, 5.11, 2.63], [4.13, 8.28, 4.48]], "Sn": [[9.5, 0.23, 1.61], [1.03, 0.86, 4.17], [3.53, 9.85, 3.35], [2.73, 0.36, 6.7], [2.65, 6.9, 4.81], [6.24, 8.67, 4.47], [0.85, 10.16, 9.88], [9.86, 7.86, 4.4], [7.54, 3.05, 3.04], [6.08, 5.24, 0.49], [5.31, 1.14, 9.25], [0.11, 4.28, 4.37], [2.44, 5.52, 7.44], [2.42, 2.63, 9.47], [5.91, 5.64, 6.46], [2.81, 4.7, 2.01], [7.3, 2.78, 6.72], [10.57, 6.41, 9.86], [7.48, 7.06, 9.22], [7.81, 7.8, 1.47], [9.72, 5.11, 6.98]], "Zn": [[5.59, 5.86, 3.37], [4.03, 9.56, 0.19], [5.76, 9.15, 7.96], [2.98, 6.94, 10.56], [8.5, 0.28, 4.58], [3.17, 8.44, 8.08], [4.56, 3.03, 4.7], [8.45, 9.59, 6.95], [8.13, 10.52, 9.8], [6.4, 10.62, 2.03], [5.52, 0.38, 5.83], [0.5, 8.57, 7.33]], "Zr": [[10.45, 1.45, 7.58], [3.22, 1.61, 1.32], [8.33, 3.12, 10.22]]}}, "density": {"method": "The volume that VASP's r²SCAN+rVV10 gave after the learned potential's quench.", "known_error": "It was 4% from the measured density (root mean square) in 45 oxide glasses and dense films.", "g_per_cm3": 6.19}, "thermal_conductivity": {"method": "Calculated by the harmonic theory of Allen and Feldman, in r²SCAN+rVV10 without spin, by our plane-wave PAW DFT code. That relaxed the cell's atoms again at its volume, to 0.003 eV/Å, and found its force constants by perturbation theory, at 500 eV and Γ. They were interpolated to 4×4×4 wavevectors, with the long-ranged forces of the Born charges. A mode's diffusivity sums its couplings to the others by the heat flux, and we gave that sum's delta function a Gaussian's standard deviation of 1 meV, which is four spacings of the lower half of the modes. The modes have Bose–Einstein statistics, and the structure is frozen at every temperature. Anharmonicity, the long free paths of sound waves, any electrons' heat and a film's interfaces are left out.", "known_error": "It usually reads low, and it failed its check on films. For about 55 bulk oxide glasses at room temperature, it gave a median 0.8 of the measured value, and 0.65 to 1.1 for eight in ten. About a quarter of those were measured as diffusivities, which we multiplied by our own heat capacities. For 19 oxide and nitride films the median was 0.8 too, but that range was 0.5 to 1.6, and it predicted the changes between one laboratory's films no better than assuming none. In–Zn and In–Ga–Zn oxides read 0.45 to 0.75, and no oxide of Hf or Zr could be checked. Other temperatures are nearly unchecked, and the cold values can be much lower still, as Si₃N₄'s was at 100 K.", "at_300_k_w_per_m_k": 0.813, "along_x_y_and_z_at_300_k_w_per_m_k": [0.801, 0.775, 0.864], "by_temperature_w_per_m_k": {"100 K": 0.452, "150 K": 0.596, "200 K": 0.696, "250 K": 0.765, "300 K": 0.813, "400 K": 0.872, "500 K": 0.904, "600 K": 0.923}}, "dielectric_response": {"method": "Perturbation theory in r²SCAN+rVV10 by our DFT code, on a shifted 2×2×2 mesh, with the ions' part from the harmonic modes at Γ. One soft mode can dominate that part in a cell.", "known_error": "These weren't themselves checked against measurements. In 356 oxide cells both constants were a median 2% above those of a method in VASP, whose static constant erred by about 25% against measured oxides. That one was 1.6 to 1.8 times too high for five of nine films with much La or Zr, and only 0.4 to 0.6 of the four highest measured constants, those of Nb₂O₅, SrTa₂O₆, LaLuO₃ and a bismuth borate.", "electronic_dielectric_constant": 4.26, "static_dielectric_constant": 16.7, "mean_born_charges_e": {"In": 3.31, "O": -2.11, "Sn": 4.04, "Zn": 2.2, "Zr": 5.1}}, "run_times": ["r²SCAN+rVV10 relaxation, perturbation theory with a field and Allen–Feldman sums in our DFT code (101 atoms): 691 s on 16 vCPUs (AMD EPYC)."]}